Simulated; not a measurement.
{"formula": "FeF4", "space_group": "P2_1/c", "property": "altermagnetism and spin splitting", "method": {"name": "r²SCAN+U+rVV10 (U = 2.5 eV on Fe)", "program": "dft", "known_error": "Its classing of a given order agreed with a second analysis for all 137 antiferromagnets in our tests, so it is as sure as the calculated order and structure."}, "notes": ["In the calculated order, spins are opposed in all of the Fe–Fe pairs at 3.59 Å and in none at 4.84 Å. The real crystal's pattern can be another.", "The remaining notes are on the crystal's structure and ground state.", "In our tests on five chlorides and bromides, the gap in r²SCAN with a U was up to 1.5 eV too narrow. We have tested no fluoride, whose gap may be several eV too narrow.", "r²SCAN+U+rVV10 can choose the wrong magnetic order, or give one to a crystal that really has none."], "values": {"is_altermagnet": false, "largest_spin_moment_within_a_sphere_μB": 3.18, "best_other_order_less_best_altermagnet_meV_per_magnetic_atom": -0.7}, "structure": {"cell": {"a": 5.21, "b": 4.844, "c": 5.301, "beta": 117.88}, "sites": [["Fe", "2a", 0, 0, 0], ["F", "4e", 0.125, 0.1912, 0.3479], ["F", "4e", 0.3374, 0.644, 0.6275]], "relaxed_in": "r²SCAN+U+rVV10 (U = 2.5 eV on Fe)", "starting_structure": "a calculated one from the Open Quantum Materials Database"}, "ground_state": {"method": "r²SCAN+U+rVV10", "program": "dft", "energy_above_hull_meV_per_atom": 27, "magnetic_order": "antiferromagnetic"}, "notes_on_the_results": {"notes": ["It isn't an altermagnet, since a translation takes one spin's atoms to the other's, which makes the two spins' bands the same at every k-point. Of the orders that were searched, the best altermagnet lies 0.7 meV per Fe higher. That compares the best order of each sort on the structure and k-points of the search's rougher runs, and so leaves out what each gains by relaxing."]}}